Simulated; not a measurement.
{"material": "amorphous SiO₂/largely crystalline HfO₂ with an oxide layer of 75% Pb and 25% Ta", "family": "dipole layers between amorphous silica and largely crystalline hafnia", "design": {"dopant": "Pb", "codopant": "Ta", "share": 25}, "added_cations_1e14_per_cm2": {"Pb": 5.44, "Ta": 1.81}, "method": "Learned potentials made this structure. NEP89 quenched the two films, and PET-MAD relaxed them, and then, with every mass set to 25 u, melted the middle of the stack at 5000 K, held it at 3200 K for 4.5 ps, cooled it to 1400 K in 9 ps and then to 100 K, and relaxed it. r²SCAN at 500 eV (PAW, Γ point, dipole correction) then relaxed it for up to 12 steps, towards 0.12 eV/Å. Atoms tagged 0 stayed where the potentials put them, and those tagged 2 moved as one body. The undoped stacks' and crystalline oxides' values were calculated beforehand in the DFT code, with the same PAW files. A threshold shift is the vacuum step of a blank, which is the same stack with a layer of HfO₂, less this stack's.", "check_against_measurements": "This method missed its check: for six elements, differences between mean shifts were 0.32 V off, where 0.25 was allowed and predicting no change gives 0.44. That supports a large change's direction, and not its size. The other quantities are unchecked. No measured shift was compared for Pb.", "limits": "There is no silicon channel, gate metal or fixed charge, and the layer was put at the interface by hand. The potentials have no explicit long-range electrostatics. PET-MAD's energies favour large dipoles more than r²SCAN's do, so it probably exaggerates differences between layers. The slab's free faces can set its gap. The melt's height is fixed by an assumed volume for each oxide, which the added thickness mostly repeats.", "note": "This is one small glass. Its step scatters from glass to glass by 0.6 to 1.2 V, depending on the layer, so only the mean of many is a prediction. A state's shares are as the DFT code divides it among the atoms, and another division would give other shares.", "zero_of_the_shifts": "The blank only adds HfO₂ to HfO₂, which should shift nothing, yet its vacuum step lies 0.26 ± 0.05 V from that of the stack with no layer, for an unknown cause. So the zero of these shifts is unsure by about that much, and those from the blank were mostly more negative than the measured ones.", "threshold_shift_of_all_cells_V": {"mean": -0.718, "standard_error": 0.073, "cells": 128, "mean_from_the_stack_with_no_layer": -0.453}, "r2SCAN": {"vacuum_step_hafnia_less_silica_eV": -0.394, "slab_gap_eV": 3.353, "highest_filled_state_shares": {"Si": 0.0, "O": 0.95, "Hf": 0.04, "Pb": 0.01, "Ta": 0.0}, "lowest_empty_state_shares": {"Si": 0.02, "O": 0.38, "Hf": 0.03, "Pb": 0.56, "Ta": 0.01}, "threshold_shift_V": -1.688, "largest_force_left_eV_per_angstrom": 0.091, "dopants": {"Pb": {"effective_coordination_number": 3.1, "oxygen_bond_angstrom": 2.311, "share_of_its_oxygens_on_Si": 0.47, "share_of_its_oxygens_on_Hf": 0.67}, "Ta": {"effective_coordination_number": 6.53, "oxygen_bond_angstrom": 2.038, "share_of_its_oxygens_on_Si": 0.08, "share_of_its_oxygens_on_Hf": 0.92}}, "Si_O_Si_bridges": 43, "oxygens_on_one_Si": 10, "O_O_bonds": 0}, "structure_from_the_learned_potentials": {"cell_angstrom": [10.5, 10.5, 30.0], "elements": "Si Si Si O O Si O Si O O O O O Si O Si O Si O O O Si O O Si O O O O O Si Si Si O Si Si O Si O O O O Si O Si O O O O O Si Si O O O Si Si O O O Si O O Si O O O O O O O O Hf O O O Hf O O O O O O O O O O O Hf Hf O O O O Hf O Hf Hf Hf Hf Hf O O O O Hf O Hf O Hf Hf O O O O Hf O O Hf O Hf Hf Hf O O Hf Hf O Hf Hf O O O O Hf O O O O O O O O O Pb O O O Pb O O O O Pb O Ta Pb Ta O Pb Pb O O", "tags": "1000001001111010101000100000111111001100000110100011111111101111011010001222122122122221111112211121212112121222112111222112211122122121112212211111111111111111111", "positions_angstrom": [[4.119, 6.426, 12.014], [4.351, 6.326, 8.983], [2.448, 8.462, 8.134], [2.838, 4.144, 6.294], [7.627, 9.33, 5.436], [5.653, 1.527, 7.884], [5.127, 0.814, 9.21], [7.677, 0.293, 6.131], [6.146, 0.677, 6.564], [1.001, 3.81, 13.075], [7.943, 7.416, 12.595], [3.737, 6.417, 10.456], [3.777, 7.851, 12.727], [7.079, 5.138, 6.237], [8.034, 9.901, 11.802], [1.261, 4.443, 6.544], [1.917, 4.152, 10.625], [0.442, 7.311, 6.485], [4.68, 9.337, 10.81], [1.574, 8.473, 6.751], [0.241, 3.421, 5.743], [9.214, 2.897, 6.059], [7.926, 4.883, 12.491], [8.537, 1.519, 5.4], [8.112, 7.9, 6.066], [5.745, 7.101, 8.825], [7.882, 7.853, 7.687], [10.353, 6.924, 7.936], [9.839, 3.685, 10.16], [0.076, 10.248, 11.637], [0.091, 7.517, 9.434], [9.258, 10.0, 10.736], [7.323, 6.183, 11.751], [0.283, 6.14, 10.254], [7.291, 6.694, 8.676], [4.309, 4.074, 6.973], [5.985, 9.097, 13.169], [7.583, 8.941, 13.05], [3.362, 9.729, 8.482], [4.557, 2.524, 7.285], [8.149, 4.062, 5.675], [8.451, 0.153, 7.549], [8.473, 1.536, 8.417], [9.462, 8.593, 9.948], [3.975, 10.394, 9.804], [7.405, 5.312, 7.828], [1.446, 8.399, 9.412], [3.285, 7.091, 8.049], [7.002, 2.208, 8.487], [9.685, 7.836, 5.632], [4.585, 9.226, 12.427], [8.123, 2.984, 16.504], [7.769, 6.371, 10.193], [6.147, 5.705, 15.895], [9.824, 1.021, 13.954], [0.413, 0.04, 13.198], [3.002, 1.212, 12.24], [8.976, 0.881, 9.862], [1.626, 1.15, 13.089], [4.376, 4.826, 8.407], [2.339, 4.036, 12.179], [5.721, 6.16, 12.024], [3.389, 2.771, 12.337], [0.595, 4.584, 9.753], [0.984, 4.418, 8.164], [2.908, 0.751, 10.684], [3.95, 0.117, 12.986], [9.368, 2.627, 7.657], [8.156, 9.113, 14.512], [7.318, 6.586, 5.502], [1.026, 5.926, 5.906], [5.529, 4.662, 6.047], [1.321, 10.015, 20.391], [3.873, 6.446, 22.777], [6.36, 1.2, 24.536], [3.873, 9.945, 22.779], [6.873, 3.054, 20.563], [6.403, 6.446, 22.58], [1.156, 6.442, 22.601], [5.46, 4.68, 21.007], [6.359, 4.697, 24.534], [3.561, 1.192, 24.597], [5.312, 1.309, 20.983], [8.8, 8.194, 24.6], [1.115, 4.692, 24.557], [6.36, 8.202, 24.53], [9.13, 2.939, 22.785], [10.336, 9.775, 18.966], [3.781, 8.282, 19.209], [5.413, 4.408, 17.36], [5.679, 2.981, 18.921], [0.233, 4.77, 20.9], [4.988, 10.114, 19.066], [6.402, 9.953, 22.576], [2.412, 6.443, 24.18], [7.949, 4.866, 20.519], [1.301, 6.624, 20.499], [6.507, 9.958, 20.404], [10.247, 1.191, 23.08], [9.2, 0.989, 19.03], [7.653, 9.944, 24.164], [3.45, 1.666, 17.426], [1.157, 9.944, 22.599], [2.748, 3.222, 19.32], [5.521, 6.093, 18.587], [2.412, 2.941, 24.18], [0.617, 4.206, 18.474], [10.244, 4.69, 23.082], [0.734, 1.739, 18.546], [7.653, 6.444, 24.167], [2.412, 9.943, 24.181], [9.129, 9.942, 22.783], [4.008, 7.979, 17.158], [2.712, 6.483, 19.099], [6.404, 2.942, 22.577], [1.011, 2.828, 20.328], [10.446, 8.188, 20.983], [7.702, 1.139, 20.438], [7.652, 2.94, 24.166], [3.56, 8.193, 24.596], [4.991, 4.695, 23.061], [4.045, 1.555, 19.399], [6.494, 6.361, 20.394], [1.157, 2.937, 22.598], [3.875, 2.944, 22.781], [9.062, 8.211, 19.447], [0.38, 2.756, 14.656], [7.651, 8.18, 20.819], [4.99, 8.197, 23.058], [4.992, 1.195, 23.06], [9.119, 3.012, 19.62], [1.116, 8.194, 24.557], [8.799, 4.69, 24.598], [3.478, 4.338, 16.987], [10.246, 8.193, 23.082], [7.848, 9.756, 18.785], [10.421, 1.101, 20.923], [1.097, 4.045, 15.984], [1.116, 1.195, 24.557], [8.802, 1.19, 24.599], [2.494, 1.147, 20.654], [9.13, 6.443, 22.788], [3.559, 4.695, 24.595], [10.455, 6.638, 18.97], [2.869, 10.22, 16.435], [3.2, 5.308, 12.723], [1.298, 1.579, 15.991], [8.474, 4.338, 17.418], [8.161, 5.627, 14.832], [8.937, 3.334, 15.089], [6.543, 3.071, 16.288], [8.051, 6.568, 18.768], [5.172, 8.077, 20.761], [6.204, 7.7, 16.899], [0.714, 9.327, 14.172], [1.872, 2.945, 17.415], [9.709, 9.908, 15.796], [9.348, 4.912, 19.05], [8.684, 1.618, 17.142], [2.262, 6.277, 16.88], [8.733, 2.895, 11.774], [2.446, 8.337, 20.796], [2.447, 9.714, 18.646]]}, "structure_after_r2SCAN": {"cell_angstrom": [10.5, 10.5, 30.0], "elements": "Si Si Si O O Si O Si O O O O O Si O Si O Si O O O Si O O Si O O O O O Si Si Si O Si Si O Si O O O O Si O Si O O O O O Si Si O O O Si Si O O O Si O O Si O O O O O O O O Hf O O O Hf O O O O O O O O O O O Hf Hf O O O O Hf O Hf Hf Hf Hf Hf O O O O Hf O Hf O Hf Hf O O O O Hf O O Hf O Hf Hf Hf O O Hf Hf O Hf Hf O O O O Hf O O O O O O O O O Pb O O O Pb O O O O Pb O Ta Pb Ta O Pb Pb O O", "tags": "1000001001111010101000100000111111001100000110100011111111101111011010001222122122122221111112211121212112121222112111222112211122122121112212211111111111111111111", "positions_angstrom": [[4.239, 6.437, 12.006], [4.351, 6.326, 8.983], [2.448, 8.462, 8.134], [2.838, 4.144, 6.294], [7.627, 9.33, 5.436], [5.653, 1.527, 7.884], [5.16, 0.784, 9.199], [7.677, 0.293, 6.131], [6.146, 0.677, 6.564], [1.167, 3.803, 12.97], [8.056, 7.486, 12.553], [3.787, 6.45, 10.467], [3.885, 7.85, 12.736], [7.079, 5.138, 6.237], [8.065, 9.968, 11.773], [1.261, 4.443, 6.544], [2.049, 4.208, 10.548], [0.442, 7.311, 6.485], [4.753, 9.308, 10.793], [1.574, 8.473, 6.751], [0.241, 3.421, 5.743], [9.214, 2.897, 6.059], [8.11, 4.968, 12.489], [8.537, 1.519, 5.4], [8.112, 7.9, 6.066], [5.745, 7.101, 8.825], [7.882, 7.853, 7.687], [10.353, 6.924, 7.936], [9.95, 3.661, 10.214], [0.104, 10.361, 11.663], [0.102, 7.519, 9.442], [9.311, 10.058, 10.738], [7.445, 6.223, 11.741], [0.318, 6.144, 10.252], [7.291, 6.694, 8.676], [4.309, 4.074, 6.973], [6.082, 9.101, 13.173], [7.681, 9.001, 13.03], [3.362, 9.729, 8.482], [4.557, 2.524, 7.285], [8.149, 4.062, 5.675], [8.451, 0.153, 7.549], [8.473, 1.536, 8.417], [9.516, 8.635, 9.969], [4.02, 10.354, 9.797], [7.405, 5.312, 7.828], [1.461, 8.392, 9.412], [3.285, 7.091, 8.049], [7.002, 2.208, 8.487], [9.685, 7.836, 5.632], [4.69, 9.223, 12.42], [8.654, 3.273, 16.462], [7.84, 6.403, 10.166], [6.74, 5.983, 15.798], [10.04, 1.105, 14.066], [0.528, 0.095, 13.217], [3.116, 1.212, 12.2], [9.016, 0.91, 9.842], [1.767, 1.179, 13.083], [4.376, 4.826, 8.407], [2.5, 4.04, 12.087], [5.839, 6.189, 11.978], [3.538, 2.761, 12.216], [0.658, 4.589, 9.762], [0.984, 4.418, 8.164], [2.952, 0.701, 10.671], [4.082, 0.138, 12.939], [9.368, 2.627, 7.657], [8.314, 9.22, 14.456], [7.318, 6.586, 5.502], [1.026, 5.926, 5.906], [5.529, 4.662, 6.047], [1.986, 10.344, 20.312], [4.575, 6.787, 22.695], [7.062, 1.54, 24.454], [4.575, 10.286, 22.697], [7.537, 3.39, 20.484], [7.105, 6.787, 22.498], [1.858, 6.783, 22.519], [6.139, 5.015, 20.922], [7.062, 5.038, 24.452], [4.263, 1.533, 24.515], [5.984, 1.657, 20.888], [9.502, 8.535, 24.518], [1.817, 5.033, 24.475], [7.062, 8.543, 24.448], [9.832, 3.28, 22.703], [10.99, 10.112, 18.884], [4.434, 8.604, 19.134], [5.976, 4.721, 17.296], [6.31, 3.319, 18.845], [0.908, 5.095, 20.792], [5.633, 10.443, 18.991], [7.104, 10.294, 22.494], [3.114, 6.784, 24.098], [8.624, 5.206, 20.447], [1.958, 6.954, 20.428], [7.172, 10.293, 20.32], [10.95, 1.532, 22.998], [9.851, 1.322, 18.975], [8.355, 10.285, 24.082], [4.058, 1.955, 17.325], [1.859, 10.285, 22.517], [3.385, 3.536, 19.21], [6.175, 6.385, 18.509], [3.114, 3.282, 24.098], [1.255, 4.548, 18.304], [10.947, 5.032, 23.0], [1.363, 2.071, 18.495], [8.355, 6.784, 24.085], [3.114, 10.284, 24.099], [9.832, 10.283, 22.701], [4.61, 8.225, 17.088], [3.37, 6.784, 19.051], [7.107, 3.283, 22.495], [1.698, 3.164, 20.255], [11.125, 8.531, 20.892], [8.375, 1.472, 20.386], [8.355, 3.281, 24.084], [4.262, 8.534, 24.514], [5.693, 5.036, 22.979], [4.711, 1.883, 19.309], [7.165, 6.687, 20.311], [1.859, 3.278, 22.516], [4.578, 3.285, 22.699], [9.723, 8.542, 19.372], [0.796, 2.821, 14.673], [8.332, 8.516, 20.745], [5.692, 8.538, 22.976], [5.695, 1.536, 22.978], [9.753, 3.35, 19.52], [1.818, 8.535, 24.475], [9.501, 5.031, 24.516], [4.046, 4.651, 16.887], [10.948, 8.534, 23.0], [8.493, 10.092, 18.716], [11.099, 1.443, 20.842], [1.682, 4.182, 15.8], [1.819, 1.536, 24.475], [9.505, 1.531, 24.517], [3.176, 1.464, 20.56], [9.832, 6.784, 22.706], [4.261, 5.036, 24.513], [11.115, 6.961, 18.892], [3.452, 10.504, 16.363], [3.372, 5.271, 12.69], [1.811, 1.716, 15.985], [9.056, 4.641, 17.331], [8.706, 5.892, 14.72], [9.418, 3.576, 15.018], [7.077, 3.336, 16.254], [8.709, 6.896, 18.677], [5.857, 8.403, 20.652], [6.802, 7.98, 16.819], [0.825, 9.337, 14.127], [2.465, 3.202, 17.304], [9.88, 9.989, 15.797], [9.986, 5.237, 18.942], [9.273, 1.921, 17.084], [2.803, 6.56, 16.876], [8.943, 2.945, 11.947], [3.128, 8.67, 20.714], [3.092, 10.024, 18.556]]}, "run_times": ["melt and quench of 2 cells with the learned potential PET-MAD, 64 runs (163 atoms): 2,686 to 6,185 s each on 4 vCPUs (AMD EPYC).", "r²SCAN relaxation, 128 runs (163 atoms): 104 to 767 s each on 16 vCPUs (AMD EPYC, Intel Xeon).", "HSE06 single point, 4 runs (163 atoms): 394 to 766 s each on 16 vCPUs (AMD EPYC, Intel Xeon)."]}